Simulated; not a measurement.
{"formula": "RbMnBr3", "space_group": "P6_3/mmc", "property": "Bader charges", "method": {"name": "r²SCAN+U+rVV10 (U = 1.7 eV on Mn), with Bader's analysis of the density", "program": "our DFT code", "known_error": "In our tests on over 100 crystals, our DFT code's and VASP's mean charges of an element differed by 0.01 e in the median, and by about 0.3 e at most, in perchlorates, where our DFT code's match a calculation with all the electrons."}, "notes": ["A Bader charge is not an oxidation state: in a salt it's usually smaller, and in an alloy it also counts how the atoms share the space.", "Our own script averages the atoms' charges, and gives any maximum of the density on a bond between two like atoms of a non-metal or metalloid to those atoms.", "The remaining notes are on the crystal's structure and ground state.", "In our tests on five chlorides and bromides, the gap in r²SCAN with a U was up to 1.5 eV too narrow.", "r²SCAN+U+rVV10 can choose the wrong magnetic order, or give one to a crystal that really has none."], "values": {"mean_charges_e": {"Rb": 0.88, "Mn": 1.33, "Br": -0.74}, "mean_basin_volumes_Å3": {"Rb": 30.0, "Mn": 11.8, "Br": 37.0}}, "structure": {"cell": {"a": 7.427, "c": 6.399}, "sites": [["Rb", "2c", "1/3", "2/3", 0.25], ["Mn", "2a", 0, 0, 0], ["Br", "6h", 0.8331, 0.6662, 0.25]], "relaxed_in": "r²SCAN+U+rVV10 (U = 1.7 eV on Mn)", "starting_structure": "a calculated one from the Materials Project"}, "ground_state": {"method": "r²SCAN+U+rVV10", "program": "our DFT code", "energy_above_hull_meV_per_atom": 0, "magnetic_order": "antiferromagnetic"}, "run_times": {"this_property": ["Our DFT code, r²SCAN+U+rVV10 single point with Bader charges (20 atoms, 64 k-points, spin-polarised): 34 s on 16 vCPUs (AMD EPYC)."]}}